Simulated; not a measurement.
{"formula": "C17H17BrClNO3", "space_group": "P-1", "property": "effective masses", "method": {"name": "r²SCAN+rVV10 without spin–orbit coupling or phonons, as the bare bands' conductivity masses, averaged over each edge's carriers at 300 K", "program": "The DFT code and BoltzTraP2 26.3.1"}, "notes": ["A carrier's mass is the harmonic mean over directions.", "The distance to the next band is the least at one k-point, among the states within 0.1 eV of the edge.", "A density-of-states mass gives the effective density of states at 300 K, and can lie under the conductivity mass where a band isn't parabolic.", "Values are capped at 50 mₑ. A heavier mass is only rough, and the interpolation's noise can make it far too light.", "Coordinates of k are in the reciprocal axes of the conventional cell.", "The remaining notes are on the crystal's structure and ground state.", "In a crystal of molecules, the gap in r²SCAN+rVV10 was typically 35 to 45% narrower than by G₀W₀ in our tests."], "caution": "Some of these results are doubtful; see the notes after them.", "values": {"electron_mass_mₑ": 2.0, "electron_masses_by_direction_mₑ": {"at 16° from b": 1.3, "at 20° from the normal to the bc plane": 1.4, "normal to the ab plane": "over 50"}, "electron_density_of_states_mass_mₑ": 2.7, "effective_density_of_conduction_states_at_300_K_per_cm3": 1.1e+20, "conduction_bottom_at": "zone-boundary point k = (0, 0, 0.5)", "distance_to_the_next_conduction_band_eV": 0.25, "hole_mass_mₑ": 30, "hole_masses_by_direction_mₑ": {"at 2° from [110]": 13, "at 18° from [1−1−1]": "over 50", "at 10° from [1−11]": "over 50"}, "hole_density_of_states_mass_mₑ": 12, "effective_density_of_valence_states_at_300_K_per_cm3": 1e+21, "valence_top_at": "zone-boundary point k = (0.5, 0.5, 0.5)", "distance_to_the_next_valence_band_eV": 0.15}, "structure": {"cell": {"a": 8.66, "b": 9.673, "c": 10.779, "alpha": 83.92, "beta": 76.06, "gamma": 65.79}, "sites": [["C", "2i", -0.0174, 0.3246, 0.4838], ["C", "2i", 0.0393, 0.7329, 1.0006], ["C", "2i", 0.0455, 0.7961, 0.4248], ["C", "2i", 0.1116, 0.5937, 0.0593], ["C", "2i", 0.1261, 0.7637, 0.8818], ["C", "2i", 0.2713, 0.4859, 1.0016], ["C", "2i", 0.2847, 0.6547, 0.8198], ["C", "2i", 0.3272, 0.7572, 0.4429], ["C", "2i", 0.3188, 0.1213, 0.1975], ["C", "2i", 0.3571, 0.5168, 0.8832], ["C", "2i", 0.3554, 0.8255, 0.65], ["C", "2i", 0.3567, 0.0491, 0.7493], ["C", "2i", 0.3972, 0.1878, 0.2562], ["C", "2i", 0.4049, 0.9686, 0.1663], ["C", "2i", 0.4315, 0.812, 0.5049], ["C", "2i", 0.4328, 0.118, 0.8083], ["C", "2i", 0.4402, 0.8966, 0.7162], ["H", "2i", 0.0732, 0.1022, 0.5698], ["H", "2i", 0.0843, 0.182, 0.9538], ["H", "2i", 0.0138, 0.2874, 0.3854], ["H", "2i", 0.092, 0.3438, 0.4996], ["H", "2i", 0.0669, 0.8734, 0.8381], ["H", "2i", 0.132, 0.5692, 0.5027], ["H", "2i", 0.0995, 0.7569, 0.3264], ["H", "2i", 0.1929, 0.1878, 0.1756], ["H", "2i", 0.2186, 0.9011, 0.6612], ["H", "2i", 0.2304, 0.1172, 0.7283], ["H", "2i", 0.3301, 0.3787, 0.0488], ["H", "2i", 0.3301, 0.3069, 0.2808], ["H", "2i", 0.3662, 0.2368, 0.8335], ["H", "2i", 0.3892, 0.3691, 0.5749], ["H", "2i", 0.4851, 0.5922, 0.6658], ["H", "2i", 0.4202, 0.9245, 0.4659], ["H", "2i", 0.4826, 0.4334, 0.8387], ["O", "2i", 0.162, 0.8501, 0.4627], ["O", "2i", 0.3929, 0.6394, 0.3837], ["O", "2i", 0.394, 0.2917, 0.5214], ["N", "2i", 0.3679, 0.6765, 0.6972], ["Br", "2i", 0.2974, 0.8777, 0.0855], ["Cl", "2i", 0.0027, 0.5536, 0.208]], "relaxed_in": "r²SCAN+rVV10", "starting_structure": "a measured one from the Crystallography Open Database"}, "ground_state": {"method": "r²SCAN+rVV10", "program": "dft", "energy_above_hull_meV_per_atom": 232, "magnetic_order": "none"}, "notes_on_the_results": {"notes": ["Electrons, whose edge lies at the zone-boundary point k = (0, 0, 0.5): 1.30 mₑ at 16° from b, 1.35 at 20° from the normal to the bc plane and 170 normal to the ab plane, with a harmonic mean of 1.98. Their density-of-states mass, with all bands and valleys, is 2.73 mₑ. At the edge's own wavevector, the next band lies 0.42 eV higher. Among the states within 0.1 eV of the edge, that vertical distance falls to about 0.25 eV.", "Holes, whose edge lies at the zone-boundary point k = (0.5, 0.5, 0.5): 12.7 mₑ at 2° from [110], 92 at 18° from [1−1−1] and 110 at 10° from [1−11], with a harmonic mean of 30.4. Their density-of-states mass, with all bands and valleys, is 11.9 mₑ. At the edge's own wavevector, the next band lies 0.21 eV lower. Among the states within 0.1 eV of the edge, that vertical distance falls to about 0.15 eV.", "The remaining notes are on the crystal's structure and ground state.", "Its volume ends 7% smaller than in the measured structure from which it began. The calculation leaves out thermal and zero-point expansion."], "on_the_method": {"known_error": "We have no test on crystals of molecules or on bands as narrow as its holes', whose masses depend strongly on the functional, and whose real carriers often hop as small polarons."}}, "run_times": {"this_property": ["r²SCAN+rVV10 single point with band energies, 6 runs (80 atoms, 18 k-points): from 16 s (bands at 42 k-points) to 66 s (bands at 320 k-points) on 16 vCPUs, summing to 4.2 min.", "BoltzTraP2, band interpolation and Boltzmann transport (80 atoms, 6 bands, 560 irreducible k-points): 4 s on 4 vCPUs (AMD EPYC).", "Together these used 67 vCPU-minutes."]}}